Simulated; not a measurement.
{"material": "amorphous GaScO₃ on monolayer WSe₂", "family": "amorphous insulators on monolayer channels", "design": {"channel": "WSe2", "host": "Ga", "guest": "Sc", "share": 0.5, "nitrogen": 0}, "what": "one periodic stack of amorphous GaScO₃ and monolayer WSe₂, with two interfaces", "formula": "Ga27Sc27W12H8O85Se24", "method": "A stack is periodic, with one perfect trigonal prismatic sheet of 12 formula units between the two faces of a film of the insulator. The film was melted and quenched alone by the learned potential PET-MAD, with every mass set to 25 u, and four hydrogens on each face, which extra anions balance (two H₂O in an oxide). Restraints kept it within 21 Å, the anions apart, and each hydrogen on an anion near its face. That potential, with D3's dispersion, laid the sheet on the film and set the stack's height. Then r²SCAN+rVV10 relaxed its atoms for up to about eight steps at Γ, and r²SCAN at one other k-point lined up the sheet and the film's middle by the potentials at their atoms. The insulator's edges are medians over 6 cells of the glass alone, which PET-MAD quenched and r²SCAN relaxed. They are from PBE0 with 1/ε∞ of exact exchange, in one snapshot of PET-MAD's zero-point and 300 K vibrations. The sheet is cut from the 2H crystal, as r²SCAN+rVV10 relaxes that. Its edges are the free sheet's in HSE06, each moved as spin–orbit coupling moves r²SCAN's. The code is our DFT code, but for the crystal, the spin–orbit shifts and the glass's ε∞, which are VASP's.", "check_against_measurements": {"summary": "This method failed its check, against 20 barriers for holes by photoemission on MoS₂ and WS₂ of one or more layers. A change of insulator was 1.31 eV off (root mean square), where 0.5 was allowed and predicting no change gives 1.28. The values were 1.0 eV off, and the worst, one each of TiO₂ and ZnO, 2.5 eV. Three changes of channel on silica were 0.95 eV off, against 0.57. Six conduction edges by internal photoemission were from 0.4 eV too low to 1.4 eV too high. These figures are from before hydrogen was tethered to the anions in the melt. The channel's gap, which the barrier for electrons subtracts, is unchecked, as are the density, the permittivity and the bonds.", "properties": {}}, "caveats": ["The barriers rest on the dipoles of the film's faces, which the potential and the assumed amount of hydrogen set, and the standard errors leave that out. The potential feels no long-range field, and nothing keeps a film unpolarised. So a stack's barriers are for the film's middle, between faces whose own can differ by 2 eV. An insulator that is grown on a sheet may meet it quite differently, and its screening of the sheet's gap isn't included.", "A stack has a gap if r²SCAN gives it over 0.3 eV at its one k-point. The others are averaged in, and the mean is unsound if they are the majority.", "By our own rule, a cell is partly crystallised if its cations' strongest Bragg peak is over half a perfect crystal's. Glassy ones have 0.15 to 0.4 of it, and some lie between.", "The hybrid's gaps of these glasses can miss those of real films by about 2 eV either way. Silica's is 9.9 eV against a measured 8.9 (Afanas'ev and Stesmans, 2000).", "The quick quench leaves defects in some films, such as molecules of water, or silicon with under four anions."], "this_stack": {"electron_barrier_ev": 0.952, "hole_barrier_ev": 2.716, "r2scan_gap_at_one_k_point_ev": 2.24}, "mean_of_all_stacks": {"electron_barrier_ev": 1.047, "hole_barrier_ev": 2.621, "percent_with_a_gap": 100.0}, "partly_crystallised": false, "strongest_bragg_peak_of_the_cations": 0.282, "closest_pair_across_without_hydrogen": {"atoms": "Se–Ga", "angstrom": 2.64}, "hydrogens_on_no_anion": 0, "oxygens_with_two_or_more_hydrogens": 0, "quench_ps": 15.0, "structure_from_learned_potential": {"lattice_angstrom": [[11.424, 0.0, 0.0], [-5.712, 9.894, 0.0], [0.0, 0.0, 24.717]], "sites_fractional": [["W", 0.1963, 0.7154, 0.0623], ["Se", 0.8654, 0.3857, 0.9959], ["Se", 0.8651, 0.3856, 0.1296], ["W", 0.3644, 0.0499, 0.0637], ["Se", 0.0309, 0.7182, 0.9952], ["Se", 0.0311, 0.7163, 0.1303], ["W", 0.1982, 0.2167, 0.0641], ["Se", 0.8642, 0.8831, 0.9965], ["Se", 0.8636, 0.8831, 0.1307], ["W", 0.3644, 0.5496, 0.063], ["Se", 0.032, 0.216, 0.996], ["Se", 0.0307, 0.2175, 0.1308], ["W", 0.5294, 0.882, 0.0629], ["Se", 0.1979, 0.549, 0.9951], ["Se", 0.1974, 0.5497, 0.1299], ["W", 0.5313, 0.3836, 0.0634], ["Se", 0.1991, 0.0509, 0.9973], ["Se", 0.1976, 0.0493, 0.1313], ["W", 0.6964, 0.7162, 0.0632], ["Se", 0.3641, 0.3819, 0.9961], ["Se", 0.3649, 0.3841, 0.131], ["W", 0.8658, 0.0508, 0.0633], ["Se", 0.5304, 0.7161, 0.9955], ["Se", 0.5298, 0.7167, 0.1304], ["W", 0.6986, 0.2195, 0.0626], ["Se", 0.3638, 0.8837, 0.9956], ["Se", 0.3619, 0.8806, 0.1294], ["W", 0.8644, 0.5513, 0.0627], ["Se", 0.5304, 0.2165, 0.9958], ["Se", 0.5319, 0.2168, 0.1306], ["W", 0.0312, 0.8835, 0.0636], ["Se", 0.697, 0.5499, 0.9955], ["Se", 0.6979, 0.5508, 0.1303], ["W", 0.0312, 0.3836, 0.0628], ["Se", 0.6982, 0.0506, 0.9959], ["Se", 0.6979, 0.0517, 0.1285], ["Sc", 0.2062, 0.5784, 0.7405], ["O", 0.5974, 0.5014, 0.712], ["O", 0.7968, 0.2077, 0.3647], ["O", 0.8277, 0.5535, 0.4119], ["O", 0.4854, 0.6549, 0.4222], ["O", 0.749, 0.9578, 0.5004], ["Sc", 0.1453, 0.9109, 0.6216], ["O", 0.0673, 0.6461, 0.7202], ["O", 0.5765, 0.1614, 0.2773], ["Ga", 0.691, 0.8651, 0.3065], ["O", 0.0359, 0.4727, 0.5716], ["O", 0.8004, 0.3644, 0.4797], ["O", 0.5455, 0.1101, 0.5473], ["O", 0.616, 0.113, 0.6746], ["Ga", 0.1565, 0.0029, 0.4921], ["O", 0.0925, 0.5402, 0.8121], ["O", 0.0781, 0.8837, 0.6981], ["Sc", 0.9599, 0.9338, 0.3773], ["O", 0.7714, 0.1499, 0.7842], ["Sc", 0.0234, 0.4451, 0.4882], ["Sc", 0.7965, 0.0833, 0.4322], ["O", 0.8513, 0.1139, 0.6826], ["Ga", 0.66, 0.0841, 0.2365], ["Sc", 0.2159, 0.9402, 0.3469], ["Ga", 0.7215, 0.4799, 0.481], ["O", 0.1998, 0.4295, 0.4954], ["Ga", 0.8283, 0.389, 0.39], ["Ga", 0.0379, 0.2498, 0.6863], ["O", 0.262, 0.1384, 0.8141], ["O", 0.6453, 0.3223, 0.3612], ["O", 0.1954, 0.7462, 0.3763], ["O", 0.0417, 0.7024, 0.6149], ["Ga", 0.6737, 0.4567, 0.7698], ["Sc", 0.5635, 0.1029, 0.3593], ["O", 0.1123, 0.9212, 0.4253], ["Ga", 0.4995, 0.5622, 0.5798], ["Sc", 0.4526, 0.567, 0.3381], ["O", 0.0037, 0.1317, 0.3989], ["Sc", 0.3638, 0.7502, 0.4041], ["O", 0.277, 0.3044, 0.4223], ["O", 0.0025, 0.3829, 0.7134], ["O", 0.0652, 0.9478, 0.8982], ["O", 0.5168, 0.3909, 0.8155], ["O", 0.796, 0.8529, 0.7092], ["O", 0.4086, 0.3942, 0.5432], ["Ga", 0.7232, 0.3415, 0.2822], ["O", 0.7414, 0.9079, 0.38], ["O", 0.1174, 0.8163, 0.801], ["Sc", 0.4367, 0.2234, 0.5566], ["Sc", 0.4011, 0.4707, 0.4709], ["O", 0.3279, 0.9225, 0.6376], ["O", 0.236, 0.6596, 0.2662], ["Sc", 0.814, 0.7956, 0.5268], ["O", 0.0854, 0.6506, 0.4875], ["Ga", 0.7008, 0.2288, 0.8322], ["O", 0.8091, 0.1888, 0.5793], ["Ga", 0.4572, 0.5364, 0.7056], ["Sc", 0.39, 0.7682, 0.6505], ["O", 0.3903, 0.1014, 0.3768], ["Ga", 0.2629, 0.2558, 0.6355], ["Sc", 0.8502, 0.0279, 0.7574], ["O", 0.0982, 0.266, 0.6112], ["O", 0.2986, 0.9202, 0.2755], ["O", 0.8168, 0.2655, 0.2429], ["Sc", 0.6498, 0.4421, 0.64], ["O", 0.3765, 0.446, 0.6391], ["Sc", 0.2079, 0.4722, 0.5846], ["O", 0.5506, 0.421, 0.4514], ["O", 0.471, 0.8946, 0.3492], ["O", 0.5952, 0.269, 0.7475], ["O", 0.8388, 0.6373, 0.7737], ["O", 0.0824, 0.1099, 0.5079], ["Ga", 0.4659, 0.0249, 0.4826], ["O", 0.5222, 0.7108, 0.682], ["Ga", 0.1099, 0.9671, 0.8274], ["O", 0.6037, 0.6783, 0.5153], ["O", 0.9409, 0.2294, 0.4842], ["O", 0.5291, 0.1526, 0.8518], ["Ga", 0.0067, 0.6837, 0.5438], ["O", 0.8023, 0.4243, 0.6651], ["Ga", 0.7095, 0.0633, 0.6309], ["Ga", 0.4067, 0.8213, 0.2784], ["Sc", 0.9273, 0.1061, 0.5538], ["O", 0.3833, 0.3672, 0.3262], ["O", 0.128, 0.0544, 0.3279], ["Sc", 0.8098, 0.6166, 0.3298], ["O", 0.7774, 0.0364, 0.2762], ["Ga", 0.7179, 0.2583, 0.5413], ["O", 0.6661, 0.6307, 0.6141], ["O", 0.8435, 0.919, 0.5938], ["O", 0.9515, 0.9383, 0.7926], ["O", 0.2445, 0.1119, 0.5964], ["Ga", 0.9183, 0.809, 0.739], ["Sc", 0.0292, 0.7071, 0.4191], ["O", 0.9893, 0.7746, 0.3461], ["Sc", 0.464, 0.3022, 0.3846], ["O", 0.6481, 0.6217, 0.3589], ["Ga", 0.9881, 0.6145, 0.7889], ["O", 0.0521, 0.8694, 0.5418], ["O", 0.0152, 0.4676, 0.4057], ["O", 0.8889, 0.4758, 0.3164], ["O", 0.0714, 0.3272, 0.3092], ["O", 0.3559, 0.0368, 0.7378], ["O", 0.8476, 0.2739, 0.8804], ["Ga", 0.1095, 0.2455, 0.4603], ["Ga", 0.4453, 0.0913, 0.6721], ["O", 0.5949, 0.889, 0.6095], ["O", 0.6149, 0.0897, 0.4378], ["O", 0.6998, 0.4857, 0.2602], ["O", 0.8292, 0.6248, 0.525], ["Sc", 0.5514, 0.824, 0.528], ["O", 0.0214, 0.2012, 0.7721], ["O", 0.1882, 0.2257, 0.7031], ["O", 0.6479, 0.3746, 0.5576], ["Sc", 0.1109, 0.5292, 0.3328], ["Ga", 0.2132, 0.8495, 0.7344], ["Sc", 0.2251, 0.2844, 0.7841], ["O", 0.3309, 0.7771, 0.7284], ["Sc", 0.7657, 0.2696, 0.7183], ["O", 0.2175, 0.5783, 0.6545], ["Ga", 0.6735, 0.737, 0.4175], ["Ga", 0.6988, 0.7974, 0.6459], ["O", 0.5205, 0.7298, 0.2898], ["O", 0.4172, 0.8444, 0.48], ["O", 0.823, 0.8154, 0.2934], ["O", 0.3195, 0.4821, 0.755], ["O", 0.5204, 0.9184, 0.2232], ["Ga", 0.437, 0.1675, 0.7937], ["O", 0.1512, 0.3472, 0.8497], ["O", 0.8168, 0.4042, 0.7961], ["O", 0.4747, 0.2529, 0.6402], ["O", 0.3424, 0.0852, 0.4935], ["Sc", 0.0086, 0.5315, 0.6504], ["O", 0.8454, 0.8031, 0.4445], ["Sc", 0.1754, 0.2425, 0.345], ["O", 0.397, 0.6522, 0.5719], ["O", 0.2855, 0.5683, 0.3612], ["Sc", 0.9808, 0.3365, 0.8121], ["Ga", 0.8909, 0.2162, 0.3012], ["H", 0.3601, 0.0055, 0.2584], ["H", 0.8845, 0.8653, 0.2644], ["H", 0.1919, 0.6884, 0.2404], ["H", 0.6111, 0.4613, 0.2474], ["H", 0.835, 0.2036, 0.9054], ["H", 0.9696, 0.8859, 0.9003], ["H", 0.2074, 0.431, 0.8684], ["H", 0.5294, 0.3861, 0.8538]]}, "structure_after_r2scan": {"lattice_angstrom": [[11.424, 0.0, 0.0], [-5.712, 9.894, 0.0], [0.0, 0.0, 24.717]], "sites_fractional": [["W", 0.1842, 0.7605, 0.0635], ["Se", 0.8516, 0.4281, 0.9961], ["Se", 0.8518, 0.4276, 0.1321], ["W", 0.3519, 0.093, 0.064], ["Se", 0.0173, 0.7596, 0.9966], ["Se", 0.0186, 0.76, 0.1321], ["W", 0.1851, 0.2601, 0.0647], ["Se", 0.8526, 0.9267, 0.9964], ["Se", 0.8507, 0.9253, 0.1316], ["W", 0.352, 0.5926, 0.0632], ["Se", 0.0195, 0.2598, 0.9966], ["Se", 0.0183, 0.2601, 0.1323], ["W", 0.5146, 0.9226, 0.0631], ["Se", 0.1835, 0.5924, 0.9962], ["Se", 0.1846, 0.5929, 0.1306], ["W", 0.5174, 0.426, 0.064], ["Se", 0.1855, 0.0941, 0.9971], ["Se", 0.1854, 0.093, 0.1321], ["W", 0.6835, 0.7598, 0.0634], ["Se", 0.3508, 0.4249, 0.9962], ["Se", 0.3519, 0.4275, 0.1319], ["W", 0.8542, 0.0936, 0.0641], ["Se", 0.5172, 0.7585, 0.995], ["Se", 0.5167, 0.758, 0.131], ["W", 0.6854, 0.2633, 0.0638], ["Se", 0.3499, 0.9263, 0.9954], ["Se", 0.351, 0.9255, 0.1311], ["W", 0.8519, 0.5934, 0.0644], ["Se", 0.5179, 0.2602, 0.9961], ["Se", 0.518, 0.2602, 0.1318], ["W", 0.0187, 0.9264, 0.0642], ["Se", 0.6849, 0.5927, 0.9965], ["Se", 0.6841, 0.594, 0.1315], ["W", 0.0162, 0.4251, 0.064], ["Se", 0.685, 0.0935, 0.9972], ["Se", 0.6833, 0.0923, 0.1287], ["Sc", 0.2124, 0.5661, 0.7404], ["O", 0.605, 0.4929, 0.7141], ["O", 0.7949, 0.1926, 0.3618], ["O", 0.8287, 0.5407, 0.4117], ["O", 0.4893, 0.6629, 0.4285], ["O", 0.7163, 0.9027, 0.481], ["Sc", 0.1517, 0.8996, 0.6204], ["O", 0.0752, 0.6372, 0.7195], ["O", 0.5788, 0.1511, 0.2772], ["Ga", 0.7015, 0.8542, 0.2997], ["O", 0.0387, 0.4615, 0.5714], ["O", 0.8016, 0.3528, 0.4824], ["O", 0.5492, 0.1026, 0.5486], ["O", 0.62, 0.0989, 0.6725], ["Ga", 0.1673, 1.0, 0.4934], ["O", 0.095, 0.5287, 0.8111], ["O", 0.0838, 0.8728, 0.6969], ["Sc", 0.9729, 0.9408, 0.3804], ["O", 0.7768, 0.1362, 0.7846], ["Sc", 0.0205, 0.4303, 0.4875], ["Sc", 0.7988, 0.0774, 0.4303], ["O", 0.8549, 0.1038, 0.6819], ["Ga", 0.6619, 0.0763, 0.2349], ["Sc", 0.2156, 0.9311, 0.3452], ["Ga", 0.7279, 0.4717, 0.4791], ["O", 0.2013, 0.4189, 0.496], ["Ga", 0.8299, 0.3782, 0.3875], ["Ga", 0.0456, 0.2384, 0.6874], ["O", 0.2688, 0.1273, 0.8134], ["O", 0.6454, 0.3101, 0.3623], ["O", 0.1775, 0.7299, 0.3761], ["O", 0.0458, 0.6903, 0.6141], ["Ga", 0.6817, 0.4423, 0.7701], ["Sc", 0.5624, 0.0911, 0.3585], ["O", 0.1214, 0.9235, 0.4255], ["Ga", 0.5032, 0.5474, 0.5826], ["Sc", 0.4574, 0.567, 0.3427], ["O", 0.0142, 0.1359, 0.3996], ["Sc", 0.3486, 0.7388, 0.4065], ["O", 0.2856, 0.3, 0.4237], ["O", 0.009, 0.3715, 0.714], ["O", 0.0734, 0.9396, 0.8977], ["O", 0.5253, 0.3762, 0.8156], ["O", 0.8038, 0.8448, 0.7067], ["O", 0.4072, 0.3804, 0.5452], ["Ga", 0.7242, 0.3319, 0.2818], ["O", 0.7648, 0.9122, 0.3717], ["O", 0.1263, 0.8064, 0.8006], ["Sc", 0.4419, 0.2168, 0.5556], ["Sc", 0.4125, 0.466, 0.4734], ["O", 0.3336, 0.9113, 0.6379], ["O", 0.2418, 0.6465, 0.2693], ["Sc", 0.8116, 0.7804, 0.5251], ["O", 0.0789, 0.634, 0.4835], ["Ga", 0.7072, 0.2133, 0.8339], ["O", 0.8126, 0.1748, 0.5788], ["Ga", 0.4659, 0.529, 0.7076], ["Sc", 0.3936, 0.7551, 0.6497], ["O", 0.3892, 0.0909, 0.3745], ["Ga", 0.2888, 0.2442, 0.6409], ["Sc", 0.8558, 0.0167, 0.7568], ["O", 0.1028, 0.2555, 0.6128], ["O", 0.298, 0.9084, 0.2745], ["O", 0.8189, 0.2599, 0.2421], ["Sc", 0.6551, 0.4321, 0.6426], ["O", 0.385, 0.4357, 0.6419], ["Sc", 0.2102, 0.4574, 0.5844], ["O", 0.5524, 0.4049, 0.4543], ["O", 0.4577, 0.8812, 0.352], ["O", 0.5951, 0.2549, 0.7435], ["O", 0.8468, 0.6262, 0.7727], ["O", 0.0915, 0.1051, 0.5083], ["Ga", 0.4714, 0.0182, 0.4837], ["O", 0.5273, 0.7009, 0.6818], ["Ga", 0.1166, 0.9562, 0.8268], ["O", 0.6013, 0.6504, 0.518], ["O", 0.9393, 0.2095, 0.4874], ["O", 0.5344, 0.1365, 0.8505], ["Ga", 0.0124, 0.6711, 0.543], ["O", 0.8075, 0.4119, 0.6666], ["Ga", 0.7105, 0.0457, 0.6283], ["Ga", 0.4085, 0.812, 0.2796], ["Sc", 0.9553, 0.1144, 0.5603], ["O", 0.391, 0.3672, 0.3291], ["O", 0.134, 0.0529, 0.3283], ["Sc", 0.8022, 0.6109, 0.3294], ["O", 0.7838, 0.0276, 0.2709], ["Ga", 0.7224, 0.2506, 0.5444], ["O", 0.6733, 0.6209, 0.6157], ["O", 0.8463, 0.915, 0.5883], ["O", 0.9584, 0.9274, 0.7914], ["O", 0.2482, 0.1008, 0.5953], ["Ga", 0.9237, 0.7983, 0.7375], ["Sc", 0.0168, 0.7102, 0.4216], ["O", 0.9783, 0.7746, 0.3469], ["Sc", 0.4625, 0.2893, 0.3864], ["O", 0.6519, 0.6272, 0.3651], ["Ga", 0.9981, 0.6098, 0.7885], ["O", 0.0652, 0.8591, 0.5402], ["O", 0.0099, 0.4333, 0.4055], ["O", 0.8899, 0.4699, 0.3168], ["O", 0.0734, 0.3196, 0.3076], ["O", 0.3607, 0.0229, 0.7378], ["O", 0.8561, 0.2689, 0.8807], ["Ga", 0.1165, 0.2411, 0.4606], ["Ga", 0.4512, 0.0801, 0.6729], ["O", 0.5977, 0.8715, 0.6057], ["O", 0.616, 0.079, 0.4373], ["O", 0.6956, 0.4728, 0.2622], ["O", 0.8345, 0.6148, 0.5241], ["Sc", 0.5362, 0.7927, 0.5215], ["O", 0.0271, 0.1901, 0.771], ["O", 0.1956, 0.2125, 0.704], ["O", 0.6505, 0.3637, 0.5629], ["Sc", 0.1083, 0.5182, 0.3347], ["Ga", 0.2194, 0.8377, 0.7331], ["Sc", 0.2309, 0.2729, 0.7849], ["O", 0.3369, 0.7642, 0.7276], ["Sc", 0.7692, 0.2535, 0.7176], ["O", 0.2215, 0.5651, 0.6545], ["Ga", 0.6833, 0.76, 0.4207], ["Ga", 0.7024, 0.7881, 0.6441], ["O", 0.5226, 0.7259, 0.2932], ["O", 0.4039, 0.8344, 0.4819], ["O", 0.7949, 0.7685, 0.2759], ["O", 0.3258, 0.471, 0.756], ["O", 0.5213, 0.9091, 0.2244], ["Ga", 0.4434, 0.1549, 0.7932], ["O", 0.1537, 0.3347, 0.849], ["O", 0.8148, 0.3855, 0.7951], ["O", 0.4687, 0.2415, 0.643], ["O", 0.3528, 0.0858, 0.4913], ["Sc", 0.0134, 0.5204, 0.6507], ["O", 0.857, 0.7955, 0.4446], ["Sc", 0.1835, 0.2437, 0.3443], ["O", 0.396, 0.6333, 0.5711], ["O", 0.2841, 0.5586, 0.3659], ["Sc", 0.9855, 0.3258, 0.8115], ["Ga", 0.8935, 0.2058, 0.2985], ["H", 0.3595, 0.9919, 0.2561], ["H", 0.8732, 0.8252, 0.254], ["H", 0.1989, 0.6617, 0.2386], ["H", 0.6109, 0.4544, 0.2466], ["H", 0.8521, 0.2084, 0.9087], ["H", 0.9761, 0.8894, 0.8998], ["H", 0.2083, 0.4152, 0.8698], ["H", 0.5346, 0.3767, 0.8544]]}, "definitions": "The barrier for holes is the channel's valence edge less the insulator's, and that for electrons is the insulator's conduction edge less the channel's. By our own rule, the glass's valence edge passes over one filled level for every 20 anions, which in oxides usually puts it 0.2 to 0.7 eV under the highest, and with nitrogen can put it further. Its conduction edge passes over up to as many empty levels that are spread over fewer than ten atoms.", "run_times": ["r²SCAN and HSE06 on the channel in our DFT code, 2 runs (3 to 12 atoms): 24 to 45 s each on 16 vCPUs (AMD EPYC, Intel Xeon).", "melt, quench and vibrations of the glass with PET-MAD, 6 runs (115 atoms): 1,742 to 2,979 s each on 4 vCPUs (AMD EPYC, Intel Xeon).", "r²SCAN relaxation of the glass in our DFT code, 6 runs (115 atoms): 110 to 466 s each on 16 vCPUs (AMD EPYC, Intel Xeon).", "levels of the glass in our DFT code, once with HSE06 and twice with dielectric-dependent PBE0, 6 runs (115 atoms): 327 to 579 s each on 16 vCPUs (AMD EPYC).", "melt and quench of the film with PET-MAD, 16 runs (147 atoms): 1,223 to 2,974 s each on 4 vCPUs (AMD EPYC, Intel Xeon).", "relaxation of the sheet on the film with PET-MAD and D3, 16 runs (183 atoms): 375 to 988 s each on 4 vCPUs (AMD EPYC, Intel Xeon).", "r²SCAN+rVV10 relaxation of the stack in our DFT code, 16 runs (183 atoms): 73 to 356 s each on 16 vCPUs (AMD EPYC, Intel Xeon)."]}